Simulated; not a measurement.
{"formula": "LiEu4Ti3O12", "space_group": "P-1", "property": "magnetic ground state among collinear orders", "method": {"name": "r²SCAN", "program": "dft", "known_error": "On compounds whose moments are Eu's in our tests, it told rightly whether a magnet has a net moment or is an antiferromagnet in 40 of 65, gave a net moment to 25 of the 51 antiferromagnets, and gave moments to all 6 that have no magnetic order. Its competing phases and elements may have used any of our builds. Put on one zero, their energies agreed within 0.13 meV per atom in nine of ten, but about one magnetic run in fifty ended in another state."}, "notes": ["The moments are spins alone, and a site's is that within a sphere whose radius is about 0.4 of its atom's shortest bond.", "A label such as Eu1 counts that element's sites, in the structure's order.", "The polarisation is averaged over about 0.1 eV.", "r²SCAN can make the volume of a compound of divalent Eu 5% too small. It also binds trivalent Eu too weakly, by about 0.6 eV for each Eu atom beyond its usual error, in our test against measurement.", "r²SCAN can choose the wrong magnetic order in a metal."], "caution": "Some of these results are doubtful; see the notes after them.", "structure": {"cell": {"a": 5.416, "b": 5.551, "c": 7.732, "alpha": 90.39, "beta": 90.53, "gamma": 89.97}, "sites": [["Li", "1a", 0, 0, 0], ["Eu", "2i", 0.0141, 0.4387, 0.2307], ["Eu", "2i", 0.4913, 0.9571, 0.2359], ["Ti", "1b", 0, 0, 0.5], ["Ti", "1e", 0.5, 0.5, 0], ["Ti", "1h", 0.5, 0.5, 0.5], ["O", "2i", 0.0892, 0.9746, 0.7353], ["O", "2i", 0.2129, 0.707, 0.4492], ["O", "2i", 0.2126, 0.6917, 0.0419], ["O", "2i", 0.2927, 0.2118, 0.4528], ["O", "2i", 0.3085, 0.213, 0.0396], ["O", "2i", 0.4157, 0.4819, 0.7448]], "relaxed_in": "r²SCAN", "starting_structure": "a guess, made by putting other elements into another crystal's structure, and relaxing or resizing it with learned potentials"}, "values": {"magnetic_order": "ferromagnetic", "kind_of_order_is_decided_in_this_method": true, "net_moment_μB_per_formula_unit": 25.0, "magnetisation_T": 1.25, "site_moments_μB": {"Eu1": 6.12, "Eu2": 6.13, "O1": -0.04, "O3": -0.04, "O5": -0.05}, "spin_polarisation_at_fermi_level_percent": 100, "whole_band_gap_of_the_insulating_spin_eV": 2.6, "list_of_orders": [{"order": "parallel spins", "energy_meV_per_magnetic_atom": 0}, {"order": "spins opposed in none of the Eu1–Eu1 pairs at 3.64 Å, all of the Eu2–Eu2 pairs at 3.68 Å, none of the Eu1–Eu2 pairs at 3.72 Å, half at 5.01 Å, none at 5.38 Å and all at 5.45 Å", "energy_meV_per_magnetic_atom": 6.1}, {"order": "spins opposed in all of the Eu1–Eu1 pairs at 3.64 Å, all of the Eu2–Eu2 pairs at 3.68 Å, all of the Eu1–Eu2 pairs at 3.72 Å, none at 5.01 Å, none at 5.38 Å and none at 5.45 Å", "energy_meV_per_magnetic_atom": 7.3}, {"order": "spins opposed in none of the Eu1–Eu1 pairs at 3.64 Å, none of the Eu2–Eu2 pairs at 3.68 Å, all of the Eu1–Eu2 pairs at 3.72 Å, all at 5.01 Å, all at 5.38 Å and all at 5.45 Å", "energy_meV_per_magnetic_atom": 9.2}]}, "ground_state": {"method": "r²SCAN", "program": "dft", "energy_above_hull_meV_per_atom": 6}, "notes_on_the_results": {"notes": ["By their coarse meshes of k-points, the list's energies can be several meV off.", "Its Eu has a moment of about 6 μB, which marks it as trivalent, or nearly so. The real trivalent ion has no moment in its ground state, since its orbital moment, which is left out here, cancels its spin. r²SCAN also puts its one empty majority-spin 4f level at or just above the Fermi level, which closes any real gap or makes it far too narrow.", "The pairs that O bridges at over 140° are Eu–O–Eu at 5.00 to 5.45 Å (157 to 163°).", "This is the lowest state found from 16 collinear starts. The list's distances and energies, per Eu, are from rougher runs with fewer k-points, on the structure relaxed from parallel spins. With the full k-points, and relaxed only where that promised a gain, the best other state of short period (spins opposed in all of the Eu1–Eu1 pairs at 3.64 Å, all of Eu2–Eu2 at 3.68 Å, all of Eu1–Eu2 at 3.72 Å, none at 5.01 Å, none at 5.38 Å and none at 5.45 Å) lies 7.3 meV per Eu higher. An order that turns over less often, as with two layers up and two down, or unevenly, as with one spin in four, lies closer to parallel spins, at +6.1 meV per Eu with the full k-points, but isn't counted as the best other state. The list leaves out further states, from +8.3 up.", "The ground state's Fermi level lies less than 0.1 eV above a gap of about 0.4 eV, with 1 electron between them for every 20 atoms, and about 0.2 eV below a gap of about 1.0 eV, with 3 holes between them for every 20 atoms. It is a half-metal, with its gap in the minority spin. r²SCAN puts europium's filled 4f states too high, which often closes a gap, and then makes its magnetic order and spin polarisation unreliable. In that functional the crystal's electrons nearly fill whole bands, so the real one may well be a semiconductor."]}}